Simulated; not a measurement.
{"formula": "Ag", "space_group": "Fm-3m", "property": "the elastic constants, and the bulk, shear and Young's moduli", "method": {"name": "small strains, starting from the crystal as relaxed in vdW-DF2", "program": "VASP 6.6.1", "run_in": "vdW-DF2", "as_run": ["VASP strained the relaxed crystal, in vdW-DF2."], "in_general": "The cell is strained slightly along each independent direction, its atoms are relaxed, and the elastic constants are read from the stresses, in the ground state's own method and magnetic order. The moduli are Hill's means for a dense polycrystal at 0 K. They say how a perfect crystal gives at first, and nothing of when it yields or breaks. Our DFT code, VASP or ABINIT gives the forces and stresses, and our own scripts fit the constants to them. Outside our DFT code they also relax the atoms, and they correct VASP's stress for its cutoff."}, "notes": ["VASP strained the relaxed crystal, in vdW-DF2."], "structure": {"cell": {"a": 4.323}, "sites": [["Ag", "4a", 0, 0, 0]], "relaxed_in": "vdW-DF2", "starting_structure": "a measured one from the Crystallography Open Database"}, "values": {"bulk_modulus_in_GPa": 62, "shear_modulus_in_GPa": 15, "Young's_modulus_in_GPa": 43}, "notes_on_the_results": {"notes": ["Elastic constants in GPa (atoms relaxed under strains of about 2%): C₁₁ = 73.3, C₁₂ = 56.1, C₄₄ = 22.7.", "A polycrystal, by Hill's mean: bulk modulus 61.8 GPa, shear modulus 15.4 GPa, Young's modulus 42.6 GPa, Poisson's ratio 0.39."]}, "run_times": {"this_calculation": ["The learned potential PET-OMat, finite-difference Hessian to precondition DFT's relaxation, 2 runs (1 atom): 1 s each on 4 vCPUs (AMD EPYC).", "VASP, vdW-DF2 relaxation in a fixed cell for the elastic constants, 2 runs (1 atom, 27×27×27 k-mesh, 1 step): 79 s to 1.8 min each on 16 vCPUs (AMD EPYC).", "Together these used 49 vCPU-minutes."]}}